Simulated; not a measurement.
{"formula": "Y8NiGa2", "space_group": "C2/m", "property": "orbital make-up of the electronic states", "method": {"name": "r²SCAN, with Löwdin's projections of the states", "program": "our DFT code", "known_error": "In our tests on 61 crystals, our DFT code and VASP agreed within 0.05 eV on a centre and 1 point on a share nine times in ten, but another choice of orbitals often changes a share by 10 to 60% of itself, and typically moves a centre by 0.1 eV, or by 0.3 for an early metal's d and 0.7 for a metal's p."}, "notes": ["Our DFT code projects the states on free atoms' orbitals, made orthogonal by Löwdin's method, and our own script averages over energy, so counts and shares are approximate.", "A shell's centre is the mean energy of the middle 80% of its filled states, over all its element's atoms, and its marks are the means around their 10% and 90% points. Its count includes its share of the bonds, so a formally empty shell has one too.", "Energies are from the Fermi level, and states are counted down to −12 eV, or −17 for Y 4d, Ga 4s and Ga 4p. A shell may have gaps between its marks, so its centre is a mean and needn't be a level. Weight in a distant band can pull a mark far out, and the centre too.", "Densities of states are of both spins, and are converged to about 5%, except beside narrow peaks and in dips. Those at the Fermi level are averaged over about 0.1 eV, so beside a steep edge they take in its tail.", "The rest of the states lies in shells that aren't named, such as most elements' outer s, or in no orbital, as between the atoms. Most metals' empty p shells aren't projected on, so their neighbours' counts and shares take in part of that weight.", "The d shell of Y is wide enough to take in part of the neighbours' states, so its weight in the filled states and at the Fermi level can be too high."], "caution": "The crystal's structure or ground state is in some doubt; see the notes after the results.", "structure": {"cell": {"a": 18.564, "b": 4.913, "c": 6.59, "beta": 103.48}, "sites": [["Y", "4i", 0.089, 0, 0.4532], ["Y", "4i", 0.1531, 0, 0.9827], ["Y", "4i", 0.2896, 0, 0.6754], ["Y", "4i", 0.4756, 0, 0.2111], ["Ni", "2a", 0, 0, 0], ["Ga", "4i", 0.3148, 0, 0.2453]], "relaxed_in": "r²SCAN", "starting_structure": "a calculated one from the Alexandria database"}, "values": {"filled_shells": {"Y 4d": {"electrons_per_atom": 2.1, "centre_eV": -1.36, "lower_mark_eV": -3.5, "upper_mark_eV": -0.3}, "Ni 3d": {"electrons_per_atom": 8.8, "centre_eV": -2.08, "lower_mark_eV": -2.5, "upper_mark_eV": -1.4}, "Ga 4s": {"electrons_per_atom": 1.2, "centre_eV": -6.33, "lower_mark_eV": -6.9, "upper_mark_eV": -4.6}, "Ga 4p": {"electrons_per_atom": 2.6, "centre_eV": -1.74, "lower_mark_eV": -3.0, "upper_mark_eV": -0.6}}, "states_at_the_fermi_level_per_eV_per_atom": 0.74, "mean_states_per_eV_per_atom_in_ranges_from_the_fermi_level": {"−1.5 to 0 eV": 0.87, "−0.3 to 0 eV": 0.71, "0 to 0.3 eV": 1.03, "0 to 1.5 eV": 1.08}, "shares_at_the_fermi_level_percent": {"Y 4d": 78, "Ni 3d": 6, "Ga 4p": 6, "the rest": 10}, "states_at_the_fermi_level_per_eV_per_atom_of_its_element": {"Y 4d": 0.8, "Ni 3d": 0.46, "Ga 4s": 0.014, "Ga 4p": 0.23}}, "ground_state": {"method": "r²SCAN", "program": "our DFT code", "energy_above_hull_meV_per_atom": 84, "magnetic_order": "antiferromagnetic"}, "notes_on_the_results": {"notes": ["Within 1.5 eV of the Fermi level the density of states, per eV and atom and averaged over about 0.1 eV, is highest (1.21) at +0.85 eV. Within 1.5 eV of the Fermi level it is lowest (0.65) at −0.10 eV.", "The remaining notes are on the crystal's structure and ground state.", "DFT often gives a metal weak moments that the real one lacks, so this one's may not be real."]}, "run_times": {"this_property": ["Our DFT code, r²SCAN single point with density of states, 2 runs (22 atoms, 192 k-points, 980-point k-mesh for the density of states, spin-polarised): 2.9 to 4.7 min each on 16 vCPUs (AMD EPYC)."]}}